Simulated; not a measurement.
{"formula": "ZrFeAs2", "space_group": "P4/nmm", "property": "band gap", "method": {"name": "HSE06, without phonons or spin–orbit coupling", "program": "dft", "known_error": "In our tests HSE06 closed several narrow gaps, of up to 0.3 eV, and an optical one of 0.75 eV. A zero can also be false where the real crystal has a lower symmetry."}, "notes": ["The run keeps the crystal's symmetry, so it could miss a gap that needs orbitals or charges to order.", "The remaining notes are on the crystal's structure and ground state.", "r²SCAN puts the magnetic metals Cr, Fe and Co too low in energy beside many of their compounds, so one that has been made can seem unstable, most of all where that element is among its competing phases.", "In square sheets of Fe in tetrahedra, r²SCAN gives moments that are too large, and often a gap. Real crystals with such sheets are mostly metals, with smaller moments or, as in FeSe and LiFeAs, no magnetic order.", "r²SCAN can give a metal moments that are too large, or that the real one lacks, and can choose the wrong order."], "values": {"band_gap_eV": 0.0}, "structure": {"origin_choice": 2, "cell": {"a": 3.743, "c": 9.641}, "sites": [["Zr", "2c", 0.25, 0.25, 0.2778], ["Fe", "2a", 0.75, 0.25, 0], ["As", "2b", 0.75, 0.25, 0.5], ["As", "2c", 0.25, 0.25, 0.824]], "relaxed_in": "r²SCAN", "starting_structure": "a calculated one from the Alexandria database"}, "ground_state": {"method": "r²SCAN", "program": "dft", "energy_above_hull_meV_per_atom": 35, "band_gap_eV": 0.0, "magnetic_order": "antiferromagnetic"}, "run_times": {"this_property": ["HSE06 single point with band energies (16 atoms, 50 k-points, bands at 11 k-points, spin-polarised): 62 s on 16 vCPUs (AMD EPYC).", "HSE06 single point (16 atoms, 50 k-points, spin-polarised): 33 s on 16 vCPUs (AMD EPYC).", "Together these used 25 vCPU-minutes."]}}